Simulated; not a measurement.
{"formula": "SrAuIn4", "space_group": "Pmma", "property": "optical response and colour of a metal", "method": {"name": "r²SCAN", "program": "dft", "known_error": "In our tests on 21 metals, its reflectance near 633 nm missed the measured one by 4 percentage points in the median, but by 19 to 28 in copper, TiN and AuAl₂, and in an earlier test by 38 in VN."}, "notes": ["The spectrum is that of independent particles, without local fields or spin–orbit coupling. The free electrons' damping isn't calculated, but taken as 0.1 eV. The transitions between bands are smeared by 0.1 eV, and their lifetimes, which would smooth peaks and dips, are left out.", "A reflectance is a flat surface's at normal incidence, and the colour is that of its mirror reflection in daylight. They and ε are means over polarisations. The film is free-standing and has that mean ε, and the sunlight is AM1.5G. The sphere is far smaller than the wavelength, and a value for a range is a mean over photon energy. The dip is the lowest clear local minimum from 390 to 750 nm, and its place is only rough.", "The lowest plasmon is taken as the first energy at which ε₁ rises through zero with an ε₂ under 2, or under 5 if that zero is sharp. The strongest peak of energy loss can lie far higher. Over 8 eV ε₁ often grazes zero, so the plasmon can be many eV wide, and another zero could have counted. Its energy hasn't been tested against measurement."], "structure": {"cell": {"a": 8.138, "b": 4.633, "c": 8.369}, "sites": [["Sr", "2e", 0.25, 0, 0.3784], ["Au", "2e", 0.25, 0, 0.7542], ["In", "2a", 0, 0, 0], ["In", "2f", 0.25, 0.5, 0.0687], ["In", "4j", 0.0584, 0.5, 0.6862]], "relaxed_in": "r²SCAN", "starting_structure": "a calculated one from the Alexandria database"}, "values": {"unscreened_plasma_energy_of_free_electrons_eV": 4.75, "least_unscreened_plasma_energy_over_polarisations_eV": 4.45, "polarisation_of_plasmon_and_onset": "along a", "lowest_plasmon_eV": 10.62, "interband_onset_eV": null, "reflectance_percent": {"450 nm": 73, "550 nm": 71, "633 nm": 69, "650 nm": 69}, "permittivity_at_633_nm": {"ε1": -13, "ε2": 26}, "dip_in_reflectance": {"wavelength_nm": 620, "reflectance_percent": 69}, "interband_ε2": {"0.5 eV": 102, "0.75 eV": 75, "1 eV": 51, "1.25 eV": 38, "1.5 eV": 33, "2 eV": 26, "3 eV": 9.8, "5 eV": 2.8}, "plasmonic_quality_−ε1/ε2_at_633_nm": 0.5, "colour_CIELAB": {"L*": 87, "a*": -1, "b*": -2, "C*": 2}, "sunlight_absorbed_by_an_opaque_piece_percent": 27, "daylight_through_a_10_nm_film_percent": 16, "width_of_hyperbolic_range_eV": 0.0, "absorption_of_a_small_sphere_in_water_um2_per_um3": {"400 to 700 nm": 11, "700 to 1350 nm": 3.3}, "mean_interband_ε2_from_800_to_2500_nm": 56}, "ground_state": {"method": "r²SCAN", "program": "dft", "energy_above_hull_meV_per_atom": 91, "magnetic_order": "none"}, "notes_on_the_results": {"notes": ["The free electrons' plasma energy is 4.75 eV (5.0 along a, 4.8 along b and 4.4 along c). The plasmon is given for light polarised along a, where the crystal conducts best. With the transitions between bands, the lowest plasmon lies at 10.62 eV, where that polarisation's ε₁ rises through zero and ε₂, with the free electrons' part, is 0.51.", "For light polarised along a, the ε₂ of the transitions between bands is already over 1 at 0.3 eV, the lowest energy that is looked at, so no onset is given. A clear window, in which it stays under 1 just above the plasmon, is looked for only where the plasmon lies under 5 eV.", "At 633 nm, depending on the polarisation, it reflects 72% along a, 65% along b and 70% along c, a contrast of 7 points.", "The absorption of a small sphere of it in water has no strong, clear peak between 0.5 and 5 eV, but rises to 180 μm² per μm³ by 5 eV. The sphere's plasmon needs ε₁ near −3.5 and a small ε₂.", "The remaining notes are on the crystal's structure and ground state.", "Another structure of this formula, one from Alexandria in space group Cmcm, lies 79 meV per atom below the crystal."]}, "run_times": {"this_property": ["r²SCAN single point with independent-particle optics (12 atoms, 192 k-points, 96-point k-mesh for the optics, 181 bands, k·p interpolation between the k-points): 5.4 min on 4 vCPUs (Intel Xeon)."]}}